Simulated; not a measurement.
{"formula": "LiCaAlH6", "space_group": "P-31c", "property": "orbital make-up of the electronic states", "method": {"name": "r²SCAN, with Löwdin's projections of the states", "program": "our DFT code", "known_error": "In our tests on 61 crystals, our DFT code and VASP agreed within 0.05 eV on a centre and 1 point on a share nine times in ten, but another choice of orbitals often changes a share by 10 to 60% of itself, and typically moves a centre by 0.1 eV, or by 0.3 for an early metal's d and 0.7 for a metal's p."}, "notes": ["Our DFT code projects the states on free atoms' orbitals, made orthogonal by Löwdin's method, and our own script averages over energy, so counts and shares are approximate.", "A shell's centre is the mean energy of the middle 80% of its filled states, over all its element's atoms, and its marks are the means around their 10% and 90% points. Its count includes its share of the bonds, so a formally empty shell has one too.", "Energies are from the valence-band top, and states are counted down to −12 eV, or −17 for Al 3p. A shell may have gaps between its marks, so its centre is a mean and needn't be a level. Weight in a distant band can pull a mark far out, and the centre too.", "The shares of the highest filled and the lowest empty state are means over any states that are degenerate with them. Those within 0.3 eV can differ, since a flatter band nearby can outweigh that state.", "The rest of the states lies in shells that aren't named, such as most elements' outer s, or in no orbital, as between the atoms. Most metals' empty p shells aren't projected on, so their neighbours' counts and shares take in part of that weight.", "The empty d shell of Ca is projected on for the shares, and not for the counts.", "The d shell of Ca is wide enough to take in part of the neighbours' states, so its weight in the filled states can be too high.", "The remaining notes are on the crystal's structure and ground state.", "The gap in r²SCAN is typically 20 to 30% too narrow, by our tests."], "values": {"filled_shells": {"Al 3p": {"electrons_per_atom": 2.1, "centre_eV": -2.9, "lower_mark_eV": -3.7, "upper_mark_eV": -2.2}, "H 1s": {"electrons_per_atom": 1.4, "centre_eV": -2.13, "lower_mark_eV": -5.5, "upper_mark_eV": -0.4}}, "shares_within_0.3_eV_of_the_valence_band_top_percent": {"H 1s": 91, "Ca 3d": 3, "Al 3p": 2, "the rest": 4}, "shares_within_0.3_eV_of_the_conduction_band_bottom_percent": {"Ca 3d": 67, "H 1s": 1, "the rest": 31}, "shares_of_the_highest_filled_state_percent": {"H 1s": 95, "Ca 3d": 2, "the rest": 3}, "shares_of_the_lowest_empty_state_percent": {"Ca 3d": 66, "the rest": 34}}, "structure": {"cell": {"a": 4.795, "c": 9.342}, "sites": [["Li", "2c", "1/3", "2/3", 0.25], ["Ca", "2b", 0, 0, 0], ["Al", "2d", "2/3", "1/3", 0.25], ["H", "12i", 0.026, 0.3835, 0.6436]], "relaxed_in": "r²SCAN", "starting_structure": "a calculated one from the Alexandria database"}, "ground_state": {"method": "r²SCAN", "program": "our DFT code", "energy_above_hull_meV_per_atom": 10, "magnetic_order": "none"}, "run_times": {"this_property": ["Our DFT code, r²SCAN single point with density of states, 2 runs (18 atoms, 108 k-points, 1,176-point k-mesh for the density of states): 5 to 7 s each on 16 vCPUs.", "Of these, the runs added for the analysis of the shells (methods run: r²SCAN) used 1.9 vCPU-minutes.", "Of these, the runs added for the analysis of the band edges (methods run: r²SCAN) used 80 vCPU-seconds.", "A calculation may also rest on runs that weren't added for it."]}}